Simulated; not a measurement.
{"formula": "TiS3", "space_group": "P2_1/m", "property": "an insulator's band gap by Slater's half-occupation idea, a semilocal stand-in for GW", "method": {"name": "the DFT-1/2 method, starting from the crystal as relaxed in r²SCAN+rVV10", "program": "VASP 6.6.1; Quantum ESPRESSO 7.5 for the free atoms' tabulated potentials", "run_in": "PBEsol-1/2", "in_general": "Ferreira, Marques and Teles's method (2008) adds to PBEsol the change in an atom's potential on losing half an electron, cut off to give the widest gap. It is self-consistent, without spin–orbit coupling. Against Tran and Blaha's measured gaps (2017), ours average 0.3 eV too wide for 32 semiconductors (at worst 1.0), and too narrow for five wide-gap oxides (0.5), seven wide-gap halides (1.0), and copper(I) oxide and halides (0.9). Quantum ESPRESSO's atomic code gives that change in the potential, and VASP the levels. Our own scripts trim the change, add it to the PAW data, choose the shells and radii, and find the band edges.", "caveats": ["Its base functional and its rule for d shells were kept here partly because the alternatives overshot measured gaps further, and this crystal may have been among those compared."]}, "values": {"band_gap_in_PBEsol-1/2_in_eV": 0.55, "excess_of_the_least_direct_gap_over_the_band_gap_in_PBEsol-1/2_in_eV": 0.02}, "structure": {"cell": {"a": 4.996, "b": 3.402, "c": 8.818, "beta": 97.44}, "sites": [["Ti", "2e", 0.2155, 0.25, 0.3476], ["S", "2e", 0.0293, 0.25, 0.822], ["S", "2e", 0.6227, 0.25, 0.8254], ["S", "2e", 0.7381, 0.25, 0.4498]], "relaxed_in": "r²SCAN+rVV10", "starting_structure": "a measured one from the Crystallography Open Database"}, "notes_on_the_results": {"notes": ["Band gap in PBEsol-1/2, by VASP, on the structure that r²SCAN+rVV10 gave: 0.55 eV, indirect, from Γ to the zone-boundary point k = (0, 0, 0.5). The least direct gap is 0.57 eV, at the zone-boundary point k = (0, 0, 0.5). Here k is in the reciprocal axes of the conventional cell.", "In plain PBEsol, the valence top's projection on the atoms' orbitals is 64% S p and 34% Ti d. A quarter of an electron was taken from S 3p, since its atoms are bonded to corrected atoms and share the hole with them.", "The radii were scanned on a coarser k-mesh, where plain PBEsol gives a gap of 0.17 eV. With S 3p's potential cut off at 1.49, 1.74 and 2.03 Å, the gap is 0.51, 0.55 and 0.49 eV, against 0.17 without it, so 1.71 Å was taken, at the peak of a curve through those. With Ti 3d's potential cut off at 0.46, 0.54 and 0.63 Å, the gap is 0.51, 0.49 and 0.46 eV, against 0.55 without it, so it was left out.", "With the correction, the projection is 71% S p and 27% Ti d at the valence top, and 85% Ti d at the conduction bottom.", "Band gap in r²SCAN+rVV10 itself, by our DFT code in the ground state: 0.48 eV, indirect, from Γ to the zone-boundary point k = (0, 0, 0.5)."]}, "run_times": {"this_calculation": ["VASP, PBEsol-1/2 ground state and band-edge search, with the coarser runs that choose the correction (8 atoms, 126 k-points): 6.0 min on 16 vCPUs (AMD EPYC)."]}}